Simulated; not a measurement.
{"formula": "Au2Al", "space_group": "Pnnm", "property": "surface energy and work function", "of": {"face": "(0 2 1)", "termination": "Au2Al, with Au at 0.22 Å beneath it as cut"}, "method": {"name": "r²SCAN on a slab", "program": "dft", "known_error": "In our r²SCAN tests, work functions were 0.2 eV too low on average and up to 0.7 (37 faces of 16 crystals), and five elements' mean surface energies within 21% of measurement; compounds' are untested."}, "notes": ["The surface stress is rough: in our test on one face of a metal, it went from 0.8 to 1.9 N/m with the mesh and the thickness.", "The cut breaks 27.0 Au–Au (2.91 to 3.22 Å), 24.5 Au–Al (2.67 to 2.83 Å) and 1.2 Al–Al (3.22 Å) bonds per nm², for the two new faces together.", "The slab is bare and stoichiometric. A learned potential (PET-OMat) chose its cut and starting positions, from which r²SCAN relaxed it. A reconstruction may have been missed, and no other thickness was tried.", "The values leave out spin–orbit coupling."], "caution": "The crystal's structure or ground state is in some doubt; see the notes after the results.", "structure": {"cell": {"a": 8.924, "b": 17.114, "c": 3.225}, "sites": [["Au", "4g", 0.3264, 0.4046, 0], ["Au", "4g", 0.3306, 0.7871, 0], ["Au", "4g", 0.3446, 0.0143, 0], ["Au", "4g", 0.3615, 0.1863, 0], ["Au", "4g", 0.3652, 0.6068, 0], ["Al", "2a", 0, 0, 0], ["Al", "4g", 0.0218, 0.7981, 0], ["Al", "4g", 0.0296, 0.4015, 0]], "relaxed_in": "r²SCAN", "starting_structure": "a calculated one from the Materials Project", "slab": {"atoms": 120, "thickness_A": 12.1, "surface_cell": {"a": 8.92, "b": 18.29, "gamma": 90.0}}}, "values": {"surface_energy_J_per_m2": 0.94, "work_function_eV": 4.72, "tensile_surface_stress_averaged_over_directions_N_per_m": 0.9, "outer_atoms_move_out_from_slab_middle_A": {"Au": {"least": -0.41, "greatest": 0.02}, "Al": -0.25}}, "ground_state": {"method": "r²SCAN", "program": "dft", "energy_above_hull_meV_per_atom": 9, "magnetic_order": "none"}, "notes_on_the_results": {"notes": ["The remaining notes are on the crystal's structure and ground state.", "Another structure of this formula, one built by analogy in space group Cmc2_1, lies 5 meV per atom below the crystal."]}, "run_times": {"this_property": ["The learned potential PET-OMat, first guess at the structure, which DFT may not use (30 atoms): 11 s on 4 vCPUs (AMD EPYC).", "The learned potential PET-OMat, screening and relaxations of candidate slabs, 6 runs: from 10 s (at most 112 atoms) to 6.9 min (at most 146 atoms, 5 faces) on 16 vCPUs (AMD EPYC), summing to 15 min.", "r²SCAN relaxation in a fixed cell, 4 runs (cell with vacuum): from 92 s (30 atoms, 60 k-points, 5 steps) to 15 min (120 atoms, 10 k-points, 7 steps) on 16 vCPUs (Intel Xeon), summing to 23 min.", "r²SCAN single point, 7 runs: from 48 s (30 atoms, 119 k-points, cell with vacuum) to 7.3 min (120 atoms, 21 k-points, cell with vacuum) on 16 vCPUs, summing to 17 min.", "Together these used 15 vCPU-hours.", "These runs were for 4 cuts of its faces together."]}}